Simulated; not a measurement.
{"formula": "Ba2MnPuS5", "space_group": "Cmc2_1", "property": "effective masses", "method": {"name": "r²SCAN+rVV10 without spin–orbit coupling or phonons, as the bare bands' conductivity masses, averaged over each edge's carriers at 300 K", "program": "The DFT code and BoltzTraP2 26.3.1"}, "notes": ["A carrier's mass is the harmonic mean over directions.", "The distance to the next band is the least at one k-point, among the states within 0.1 eV of the edge.", "The masses are averaged over magnetic domains.", "The moments are held in their order, which a real crystal may have lost at 300 K. Another order, even of nearly the same energy, can halve or double a heavy mass.", "Values are capped at 50 mₑ. A heavier mass is only rough, and the interpolation's noise can make it far too light.", "In reality an actinide's 5f bands are much changed by spin–orbit coupling and by correlation, which are left out, so the figures for any edge that is made of them are only a rough guide.", "The remaining notes are on the crystal's structure and ground state.", "A partly filled 5f shell has several states in r²SCAN, and a calculation can end in one that is up to 0.1 eV per atom above the lowest, with another gap and another ranking of the magnetic orders.", "r²SCAN puts the filled 5f levels of plutonium too high and the empty ones too low, so the real gap may be much wider than r²SCAN's.", "r²SCAN+rVV10 can choose the wrong magnetic order, or give one to a crystal that really has none."], "caution": "Some of these results are doubtful; see the notes after them.", "values": {"electron_mass_mₑ": 45, "electron_masses_by_direction_mₑ": {"along a": 37, "along c": 47, "along b": "over 50"}, "electron_density_of_states_mass_mₑ": 13, "effective_density_of_conduction_states_at_300_K_per_cm3": 1.2e+21, "distance_to_the_next_conduction_band_of_its_spin_eV": 0.0, "hole_mass_mₑ": 4.1, "hole_masses_by_direction_mₑ": {"along c": 2.0, "along a": 5.2, "along b": 28}, "hole_density_of_states_mass_mₑ": 5.0, "effective_density_of_valence_states_at_300_K_per_cm3": 2.8e+20, "distance_to_the_next_valence_band_of_its_spin_eV": 0.0}, "structure": {"cell": {"a": 4.17, "b": 17.677, "c": 12.716}, "sites": [["Ba", "4a", 0, 0.1102, 0], ["Ba", "4a", 0, 0.1258, 0.3674], ["Mn", "4a", 0, 0.4456, 0.2468], ["Pu", "4a", 0, 0.2034, 0.6673], ["S", "4a", 0, 0.0503, 0.6534], ["S", "4a", 0, 0.291, 0.0292], ["S", "4a", 0, 0.3121, 0.3082], ["S", "4a", 0, 0.3509, 0.6811], ["S", "4a", 0, 0.4975, 0.9107]], "relaxed_in": "r²SCAN+rVV10", "starting_structure": "a calculated one from the Alexandria database"}, "ground_state": {"method": "r²SCAN+rVV10", "program": "dft", "energy_above_hull_meV_per_atom": 12, "magnetic_order": "antiferromagnetic"}, "notes_on_the_results": {"notes": ["Electrons: 36.7 mₑ along a, 47.4 along c and 56 along b, with a harmonic mean of 45.2. Their density-of-states mass, with all bands and valleys, is 12.8 mₑ. At the edge's own wavevector, the next band of its spin lies 0.03 eV higher. Among the states within 0.1 eV of the edge, that vertical distance falls to zero.", "The gap of these bands, 0.45 eV, is well under HSE06's, 1.26, so their edges may be other states than the real ones, or have other shapes.", "The real crystal may be a metal, without these band edges.", "The magnetic cell is twice as large as the crystal's primitive cell. That folds the bands, so the next band can be the same one, brought from another wavevector.", "The remaining notes are on the crystal's structure and ground state.", "The ground state's moments on plutonium are the spins alone, without the orbital moments that spin–orbit coupling brings. The real moments on plutonium, and their order, may be quite different, or they may vanish.", "In its magnetic order, a distortion strains the crystal by up to 0.4% and shifts atoms by up to 0.03 Å, which is averaged out in the structure that is given.", "The ground state's band edges weren't searched for again with spin–orbit coupling, so its gap with that may be too wide."], "on_the_method": {"known_error": "We have no test on magnets or on bands as narrow as its electrons' and holes', whose masses depend strongly on the functional, and whose real carriers often hop as small polarons."}}, "run_times": {"this_property": ["r²SCAN+rVV10 single point with band energies, 8 runs (36 atoms, 96 k-points, spin-polarised): from 14 min (bands at 130 k-points) to 44 min (bands at 160 k-points) on 16 vCPUs, summing to 3.7 h.", "BoltzTraP2, band interpolation and Boltzmann transport (36 atoms, 24 bands, 414 irreducible k-points): 5 s on 4 vCPUs (AMD EPYC).", "Together these used 60 vCPU-hours."]}}